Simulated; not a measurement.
{"series": "surface segregation, as the face changes (dopant: Si; its sublattice: cation sites; crystal: GaN; cover: H)", "what_changes": "the face", "about": "These values are gathered from the members' own records, and the series may have further members that aren't given here. A pair of members is compared in the methods that have both. The methods disagree on it if two put it in opposite orders, each by more than any stated margin, and it's otherwise too close to tell if one is within that margin. Signs are counted likewise. A percentage is null where the mean size is within the margin. Agreement between methods doesn't show that they're right.", "quantities": [{"quantity": "the segregation energy from a deep layer to the lowest site in the outermost layer of the atoms that it replaces, with any cover left in place, in eV", "methods_and_checks": ["Plane-wave PAW DFT on slabs in the DFT code, with no zero-point terms. The structures were relaxed with r²SCAN+rVV10, and any other method is a single point on those. This sort of step missed our check against measurements. Against 6 measured segregation enthalpies on Si(001) and Ge(001), r²SCAN+rVV10 was off by 0.29 eV on average (53% of their mean size), and too low in 4. On the same structures the error was 0.30 eV (53%) in HSE06-D3(BJ), 0.26 eV (47%) in rev-vdW-DF2, 0.28 eV (51%) in RPBE. Of 9 differences over 0.3 eV between those cases, r²SCAN+rVV10 had the right sign in 8, and was off by 0.39 eV (72%) on average. The references are all one laboratory's, from growth that may not have reached equilibrium, and no compound was checked. RPBE has no dispersion term, so can put a state that dispersion binds, as it does a large adsorbed molecule, far too high. The methods' agreement is therefore also counted without it. "], "members": [{"member": "(000-1), with one top atom in four uncovered", "note": "Its own record lists a doubt. The program warned of one of its states in HSE06-D3(BJ) and RPBE.", "r²SCAN+rVV10": -0.18, "HSE06-D3(BJ)": -0.19, "rev-vdW-DF2": -0.19, "RPBE": -0.17}, {"member": "(0001), with one top atom in four uncovered", "note": "Its own record lists a doubt. Its deep reference's carrier is trapped far from the dopant, so the value depends on that depth.", "r²SCAN+rVV10": -0.54, "HSE06-D3(BJ)": -0.62, "rev-vdW-DF2": -0.43, "RPBE": -0.43}, {"member": "(0001)-2×2 with N adatoms", "note": "Its own record lists a doubt.", "r²SCAN+rVV10": -0.36, "HSE06-D3(BJ)": -0.43, "rev-vdW-DF2": -0.29, "RPBE": -0.28}], "agreement": {"margin": 0.03, "all methods but RPBE": {"on_each_member's_sign": {"agree": 3, "disagree": 0}, "on_each_pair's_order": {"agree": 3, "disagree": 0}}, "all methods": {"on_each_member's_sign": {"agree": 3, "disagree": 0}, "on_each_pair's_order": {"agree": 3, "disagree": 0}}, "HSE06-D3(BJ) against r²SCAN+rVV10": {"on_each_member's_sign": {"agree": 3, "disagree": 0}, "on_each_pair's_order": {"agree": 3, "disagree": 0}, "mean_difference": -0.0533, "mean_absolute_difference_as_percent_of_the_mean_size": 14.8, "mean_absolute_difference_in_changes_between_members_as_percent_of_their_mean_size": 19.4}, "rev-vdW-DF2 against r²SCAN+rVV10": {"on_each_member's_sign": {"agree": 3, "disagree": 0}, "on_each_pair's_order": {"agree": 3, "disagree": 0}, "mean_difference": 0.0567, "mean_absolute_difference_as_percent_of_the_mean_size": 17.6, "mean_absolute_difference_in_changes_between_members_as_percent_of_their_mean_size": 33.3}, "RPBE against r²SCAN+rVV10": {"on_each_member's_sign": {"agree": 3, "disagree": 0}, "on_each_pair's_order": {"agree": 3, "disagree": 0}, "mean_difference": 0.0667, "mean_absolute_difference_as_percent_of_the_mean_size": 18.5, "mean_absolute_difference_in_changes_between_members_as_percent_of_their_mean_size": 27.8}}}, {"quantity": "the segregation energy from a deep layer to the lowest site in the second outermost layer of the atoms that it replaces, with any cover left in place, in eV", "methods_and_checks": ["Plane-wave PAW DFT on slabs in the DFT code, with no zero-point terms. The structures were relaxed with r²SCAN+rVV10, and any other method is a single point on those. This sort of step missed our check against measurements. Against 6 measured segregation enthalpies on Si(001) and Ge(001), r²SCAN+rVV10 was off by 0.29 eV on average (53% of their mean size), and too low in 4. On the same structures the error was 0.30 eV (53%) in HSE06-D3(BJ), 0.26 eV (47%) in rev-vdW-DF2, 0.28 eV (51%) in RPBE. Of 9 differences over 0.3 eV between those cases, r²SCAN+rVV10 had the right sign in 8, and was off by 0.39 eV (72%) on average. The references are all one laboratory's, from growth that may not have reached equilibrium, and no compound was checked. RPBE has no dispersion term, so can put a state that dispersion binds, as it does a large adsorbed molecule, far too high. The methods' agreement is therefore also counted without it. "], "members": [{"member": "(000-1), with one top atom in four uncovered", "note": "Its own record lists a doubt. The program warned of one of its states in HSE06-D3(BJ).", "r²SCAN+rVV10": -0.01, "HSE06-D3(BJ)": -0.02, "rev-vdW-DF2": -0.03, "RPBE": -0.02}, {"member": "(0001), with one top atom in four uncovered", "note": "Its own record lists a doubt. Its deep reference's carrier is trapped far from the dopant, so the value depends on that depth.", "r²SCAN+rVV10": -0.51, "HSE06-D3(BJ)": -0.56, "rev-vdW-DF2": -0.45, "RPBE": -0.44}, {"member": "(0001)-2×2 with N adatoms", "note": "Its own record lists a doubt.", "r²SCAN+rVV10": -0.34, "HSE06-D3(BJ)": -0.38, "rev-vdW-DF2": -0.31, "RPBE": -0.28}], "agreement": {"margin": 0.03, "all methods but RPBE": {"on_each_member's_sign": {"agree": 2, "disagree": 0, "too_close_to_tell": 1}, "on_each_pair's_order": {"agree": 3, "disagree": 0}}, "all methods": {"on_each_member's_sign": {"agree": 2, "disagree": 0, "too_close_to_tell": 1}, "on_each_pair's_order": {"agree": 3, "disagree": 0}}, "HSE06-D3(BJ) against r²SCAN+rVV10": {"on_each_member's_sign": {"agree": 2, "disagree": 0, "too_close_to_tell": 1}, "on_each_pair's_order": {"agree": 3, "disagree": 0}, "mean_difference": -0.0333, "mean_absolute_difference_as_percent_of_the_mean_size": 11.6, "mean_absolute_difference_in_changes_between_members_as_percent_of_their_mean_size": 8.0}, "rev-vdW-DF2 against r²SCAN+rVV10": {"on_each_member's_sign": {"agree": 2, "disagree": 0, "too_close_to_tell": 1}, "on_each_pair's_order": {"agree": 3, "disagree": 0}, "mean_difference": 0.0233, "mean_absolute_difference_as_percent_of_the_mean_size": 12.8, "mean_absolute_difference_in_changes_between_members_as_percent_of_their_mean_size": 16.0}, "RPBE against r²SCAN+rVV10": {"on_each_member's_sign": {"agree": 2, "disagree": 0, "too_close_to_tell": 1}, "on_each_pair's_order": {"agree": 3, "disagree": 0}, "mean_difference": 0.04, "mean_absolute_difference_as_percent_of_the_mean_size": 16.3, "mean_absolute_difference_in_changes_between_members_as_percent_of_their_mean_size": 16.0}}}]}